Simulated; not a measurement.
{"title": "Selective deposition: MoO₂Cl₂ [dichlorodioxomolybdenum] on a layer of the inhibitor tBuCOOH [pivalic acid] on amorphous SiO₂ with 4.1 OH per nm²", "layer": {"each_molecule_binds_by": "tBuCOOH + OH* → C₅H₉O₂* + H₂O", "molecules_in_the_full_cell": 4, "molecules_per_nm2": 2.8, "note": "The layer is taken as given here, whether or not it would form and last at a process's temperature."}, "notation": "A star marks what is bound to the surface, and an inhibitor's group is written as its formula in square brackets.", "series": [{"series": "Selective deposition: MoO₂Cl₂ [dichlorodioxomolybdenum] on a layer of tBuCOOH [pivalic acid] on each surface", "what_changes": "the surface"}, {"series": "Selective deposition: each precursor on a layer of tBuCOOH [pivalic acid] on amorphous SiO₂ with 4.1 OH per nm²", "what_changes": "the precursor"}, {"series": "Selective deposition: MoO₂Cl₂ [dichlorodioxomolybdenum] on a layer of each inhibitor on amorphous SiO₂ with 4.1 OH per nm²", "what_changes": "the inhibitor"}], "method": {"slab": "The slab was cut from a glass that the learned potential PET-MAD-S 1.6 quenched from the melt, and that r²SCAN+rVV10 relaxed to zero stress. Its lower part is held, and the cut bonds there are capped with H or OH. That potential chose which silanols to condense, and annealed the top, and r²SCAN+rVV10 then chose among several forms. Learned potentials proposed the layer's packing. For this record DFT relaxed all but the 34 held atoms of the slab's 157 (Si₂₉C₂₀H₄₄O₆₄), in a periodic cell of 12.05 by 12.04 Å at 91° (1.45 nm²) that is 27.5 Å high. Those atoms and that height are the full layer's.", "dft": "Plane-wave PAW DFT, with a cutoff of 540 eV (around which the plane waves fade out), the Γ point alone, Gaussian smearing of 0.01 eV and a dipole correction. Each gas is one molecule in a box, at the same cutoff. Structures were converged on r²SCAN+rVV10's own forces, to 0.05 eV/Å, or at worst 0.1, unless a doubt says otherwise, by our optimiser, in which a learned potential only chooses the next point. Each energy is then a single point with a search for lower electronic states, magnetic ones included. The values in HSE06-D3(BJ), optB88-vdW, rev-vdW-DF2 and ωB97M-V are such single points on r²SCAN+rVV10's structures, and not those methods' own minima or saddles.", "search": "The structures were proposed by the potential PET-MAD (PET-MAD-S 1.6, learned from r²SCAN without spin), with D3(BJ) added. For binding, the whole precursor was dropped on the layer from up to 32 starts, and the lowest were briefly annealed with the layer. A reaction's own start counts as bound too, unless the potential's way in to it has a hump that would hinder it. A lower start behind such a hump is noted, or listed as a reaction if it binds by over 1.8 eV. Each search's energies count from the lowest, in DFT, of a few forms of the layer alone, among them any lower one that it had itself made. These reactions were searched, unless a note says otherwise: up to three sorts with the face itself, at the roomiest places that the layer leaves, and the likeliest of a few sorts of attack on the inhibitor. For each, the precursor was lowered into the layer from up to 32 starts, held with its bonds half made, and annealed. The lowest structures were climbed to saddles, or scanned along those bonds. Where the top was low, the precursor was also drawn back out by stages, to look for a higher point on its way in. DFT then converged the best path's top and its products, but didn't follow the path between them. A saddle has a negative curvature in DFT along the reacting bonds, and may have soft unstable motions besides. Where none was reached, the top is a structure that springs held, without the springs' energy, which can lie above or below the true saddle. Where the way in has a top too, the values are for the one whose free energy at 500 K is estimated to be higher, and each rate takes whichever is higher by its own method and temperature. A second learned potential also annealed some of the best structures, and its structure is used where DFT found that clearly lower. A lower pose or path, or another reaction altogether, may exist.", "states": "All of these are r²SCAN+rVV10's, unless a key names another method. An atom's number is its place in the cell, and a bonded neighbour is any atom within about 1.3 times the sum of the covalent radii, which at a saddle can be a mere contact. Energies count from the surface before the step, with any arriving gas far away. A slab's gap and edges are those of the whole thin slab at its k-points, surface states and underside included, so they aren't the material's own. The dipole is the whole cell's, and is positive where its positive end is on top. The room above a site is the mean distance to the inhibitors' nearest heavy atom from points 1.5, 3 and 4.5 Å above it, each counted up to 6 Å. Positions are those of the precursor and the atoms that hold it, with the vacuum along +z.", "rates": "Rates are by transition-state theory, from each named method's energies on r²SCAN+rVV10's structures, with a value for each temperature. The spread is the range of the methods' logarithms. rev-vdW-DF2 and optB88-vdW are close kin, so their agreement shows little. Gases are ideal, with their translation, rigid rotation, symmetry number and spin. Calculated vibrations are r²SCAN+rVV10's harmonic ones, of the whole molecule and of the surface's light atoms that it engages. A small imaginary one counts as real, and any under 50 cm⁻¹ is raised to that. Estimated vibrations come from a rule of ours, which turns a gas's rigid motions into soft vibrations and is fitted to calculated ones, so their prefactors are only typical ones. On 919 calculated states, most of them outside that fit, it misses the free energy's thermal part by 12% on average (about 13-fold in a rate at 280 °C), and by far more with bulky ligands, so it's shifted to match a like calculated state where there is one. Every site is taken to cover 0.2 nm², to match the calculated one, to ignore its neighbours and to trap each molecule that strikes it while it's empty. Desorption follows from that by detailed balance. “At once” marks a constant over kT/h, about 10¹³ s⁻¹, where this theory fails and no spread is given. A reaction's rate is how fast an unreacted site is converted for good, if that were its only reaction. A product can fall back until its by-product leaves, or until a further step uses it up, which is assumed to take a second. Only the time that a site spends unreacted is counted, so a rate can exceed that step's. The rate includes the wait for a molecule, so it can't exceed the collisions, and methods that all reach that limit may still differ on the barrier. Tunnelling, other conformers and a weakly bound molecule's free gliding are left out, so the spread isn't the whole error. These are single steps on an ideal face, and not rates of growth."}, "known_errors": ["This method's transition states missed our check against measurements: r²SCAN+rVV10 put 18 of 19, mostly of small molecules on silicon and metals, lower against the gas than experiments do, and was off by 0.38 eV on average (76% of their mean size, or 3.7 decades in a rate at 250 °C), and rev-vdW-DF2 by 0.30 eV (59%). A second check judged r²SCAN+rVV10's mean errors by pass marks that we fixed beforehand. Its measurements are mostly of small molecules, and its desorptions mostly of weakly bound ones, near 200 K. The 55 free-energy barriers to desorption from metals were 22% off, mostly too high, which passes, but is no better than guessing one value for all (rev-vdW-DF2 was 30% off, mostly too low, and misses). Without Au and Ag r²SCAN+rVV10's error is 32%, which would miss. The 31 on bare oxides and graphite were 18% off, which passes (rev-vdW-DF2 was 29% off, and misses). The 20 prefactors of desorption were 1.5 decades off, mostly too high, which only just passes, but is no better than guessing one value for all. The 16 free-energy barriers to a first reaction on metals were 26% off, mostly too low, which misses (rev-vdW-DF2 was 26% off, mostly too low, and misses). The 14 free-energy barriers to a layer's decomposition on metals were 51% off, mostly too high, which misses, and is no better than guessing one value for all (rev-vdW-DF2 was 50% off, and misses). The worst was four times too high, in a perfect layer that left its fragments no free site, and 3 more layers gave no value. The 10 chances that a precursor reacts at a collision were 4.2 decades off, too high in 8, which misses, and is no better than guessing one value for all (rev-vdW-DF2 was 4.0 decades off, too high in 8, and misses). About half of those references are our estimates from the dose that saturates a face, whereas the calculation is for its best site. The 12 chances that H₂ or CH₄ reacts at a collision with a metal were 1.6 decades off, too high in 12, which passes (rev-vdW-DF2 was 1.0 decades off, too high in 10, and passes). The 43 full layers' densities were 27% off, which misses. On metals the outcome was right for 42 of 43 molecules that react on heating, and 18 of 27 that leave whole, which misses. Another 5 of its slowest cases hadn't ended. No rate was checked for a precursor of Mo, Ru or Hf, on a native oxide, or for any precursor on a layer.", "The layer is one packing in a small periodic cell, on an ideal slab, and a missing molecule repeats in every cell. A real layer has a range of gaps, and boundaries and dirt, and can spread aside to make room. A co-reactant can also change it, as by hydrolysing a silane's remaining ligands. So these numbers don't say whether a real film grows. No barrier in a layer has been checked against a measurement.", "Forty cases on layers were searched again, from another seed and with twice the effort. In r²SCAN+rVV10, 76 bound states moved by 0.06 eV on average (5% of the binding), and three were lower by 0.2 to 0.9 eV. 126 reactions' tops moved by 0.15 eV (13% of their mean distance from the gas's level): 12 were lower by 0.2 to 1.3 eV, and 14 higher by 0.2 to 1.0. So the fastest rate at 250 °C moved over a hundredfold on 17 of 75 faces. Both searches share their potentials and their rules for sites, and can miss the same path.", "Outside the rates, energies are electronic ones, extrapolated to no smearing, with no zero-point, thermal or entropy terms and no spin–orbit coupling. They hold for this slab and coverage, and the slab's size wasn't varied for this case.", "These are calculated steps on ideal slabs, and no forecast of whether or where a film grows, even where the methods agree. A rule that we built on such steps called 22 of 50 published cases of selective deposition rightly (44%), where always saying “no selectivity” gets 25.", "The SiO₂ slab isn't in its lowest form. The values here count from the slab as it was prepared, unless they say otherwise."], "doubts": ["This is one patch of 1.5 nm² of one glass, whose sites differ from each other and from other patches'. It has strained small rings, and hollows about 5 Å deep."], "on_the_full_layer": {"the_layer_alone": {"room_above_the_roomiest_site_Å": 3.4, "gap_eV": {"r²SCAN+rVV10": 5.18, "HSE06-D3(BJ)": 6.57}, "band_edges_from_the_vacuum_eV": {"r²SCAN+rVV10": {"highest_filled": -6.33, "lowest_empty": -1.15}, "HSE06-D3(BJ)": {"highest_filled": -7.2, "lowest_empty": -0.63}}, "dipole_e_Å": 0.52}, "binding": {"value": {"quantity": "adsorption energy of the whole precursor, which is negative where it binds", "eV": {"r²SCAN+rVV10": -0.64, "HSE06-D3(BJ)": -0.7, "optB88-vdW": -0.73, "rev-vdW-DF2": -0.49, "ωB97M-V": -0.71}, "agreement": "The slab's 5 methods with dispersion agree on the sign, and span 0.24 eV, or 38% of r²SCAN+rVV10's value."}, "held_by": "bonding of its Mo to an inhibitor's O", "shortest_distances_Å": {"its Mo to an inhibitor's O": 2.28}, "height_of_its_Mo_above_the_undisturbed_layer's_highest_heavy_atom_Å": -1.1, "bader_charge_of_the_bound_molecule_e": -0.05}, "reactions": [{"sort": "exchange of its Cl with the face's O–H", "equation": "O–H* + MoO₂Cl₂ → O–MoO₂Cl* + HCl"}, {"sort": "an attack at the O that anchors the inhibitor, with a ligand going to the face's Si", "equation": "[C₅H₉O₂]* + MoO₂Cl₂ → Cl* + [C₅H₉O₂]MoO₂Cl", "outcome": "DFT converged a saddle. On the way in between the inhibitors, the potential found no hump that lay above both its own top of the reaction and a level 1.1 eV under the gas.", "doubts": ["Some of these results are doubtful; see the notes after them."], "values": [{"quantity": "energy of the saddle, from the layer and the gas apart", "eV": {"r²SCAN+rVV10": 1.08, "HSE06-D3(BJ)": 1.12, "optB88-vdW": 1.07, "rev-vdW-DF2": 1.22, "ωB97M-V": 1.07}, "agreement": "The slab's 5 methods with dispersion agree on the sign, and span 0.15 eV, or 14% of r²SCAN+rVV10's value."}, {"quantity": "barrier, from the bound precursor to the saddle", "eV": {"r²SCAN+rVV10": 1.72, "HSE06-D3(BJ)": 1.82, "optB88-vdW": 1.8, "rev-vdW-DF2": 1.71, "ωB97M-V": 1.77}, "agreement": "The slab's 5 methods with dispersion span 0.11 eV, or 6% of r²SCAN+rVV10's value."}, {"quantity": "reaction energy with its last product in the gas, from the layer and the gas apart", "eV": {"r²SCAN+rVV10": 0.23, "HSE06-D3(BJ)": 0.23, "optB88-vdW": 0.38, "rev-vdW-DF2": 0.18, "ωB97M-V": 0.31}, "agreement": "The slab's 5 methods with dispersion agree on the sign, and span 0.20 eV, or 87% of r²SCAN+rVV10's value."}], "states": [{"state": "the reaction's top", "energy_eV": 1.08, "lengths_Å": {"Mo158–O131": 2.07, "Cl161–Si79": 2.46, "Mo158–Cl161": 2.77, "O131–Si79": 2.68}, "height_of_its_Mo_above_the_undisturbed_layer's_highest_heavy_atom_Å": -1.6, "other_changes_among_the_surface's_own_bonds": "Si74–O92 and Si79–O132 formed", "bonded_neighbours_Å": {"Si79": "O70 1.63, O68 1.66, O80 1.67, O132 1.79, Cl161 2.46", "O131": "C130 1.25, Mo158 2.07", "Mo158": "O159 1.68, O160 1.68, O131 2.07, O116 2.25, Cl162 2.28, Cl161 2.77", "Cl161": "Si79 2.46, Mo158 2.77"}, "bader_charges_e": {"Si79": 3.28, "O131": -1.28, "Mo158": 2.63, "Cl161": -0.7}, "gap_eV": {"r²SCAN+rVV10": 2.75, "HSE06-D3(BJ)": 3.99}, "dipole_e_Å": 0.18}, {"state": "the surface without what leaves", "energy_eV": 0.23, "lengths_Å": {"Cl161–Si79": 2.04}, "bonded_neighbours_Å": {"Si79": "O70 1.61, O80 1.63, O68 1.64, Cl161 2.04", "Cl161": "Si79 2.04"}, "bader_charges_e": {"Si79": 3.28, "Cl161": -0.79}, "gap_eV": {"r²SCAN+rVV10": 5.17, "HSE06-D3(BJ)": 6.56}, "dipole_e_Å": 0.29}], "notes_on_the_results": {"doubts": ["Its product is a lower form that another search met, perhaps at another place, and no path to that form was searched.", "In DFT its products didn't keep the equation's bonds while they lay together on the surface, so only their energy apart is given."]}}], "rates": {"celsius": [250, 400, 550], "gas_pressure_Pa": 10, "log10_collisions_with_a_site_per_second": [4.2, 4.2, 4.1], "the_whole_molecule": {"vibrations": "estimated", "entropy_of_adsorption_J_per_mol_K_at_400_C_and_1_bar": -187, "desorption": {"log10_prefactor_per_second_at_400_C": 17.7, "arrhenius_activation_energy_eV_at_400_C": {"r²SCAN+rVV10": 0.63, "optB88-vdW": 0.72, "HSE06-D3(BJ)": 0.69, "ωB97M-V": 0.7}, "log10_rate_constant_per_second": {"r²SCAN+rVV10": [11.6, 13.0, "at once"], "rev-vdW-DF2": ["at once", "at once", "at once"], "optB88-vdW": [10.7, 12.3, "at once"], "HSE06-D3(BJ)": [11.1, 12.6, "at once"], "ωB97M-V": [11.0, 12.5, "at once"]}}, "log10_share_of_sites_taken_if_it_did_not_react": {"r²SCAN+rVV10": [-7.4, -8.8, -9.7], "rev-vdW-DF2": [-8.9, -10.0, -10.7], "optB88-vdW": [-6.5, -8.2, -9.2], "HSE06-D3(BJ)": [-6.9, -8.4, -9.4], "ωB97M-V": [-6.8, -8.4, -9.3], "spread": [2.4, 1.8, 1.5]}}, "reactions": [{"equation": "O–H* + MoO₂Cl₂ → O–MoO₂Cl* + HCl"}, {"equation": "[C₅H₉O₂]* + MoO₂Cl₂ → Cl* + [C₅H₉O₂]MoO₂Cl, where the inhibitor's group is in square brackets", "vibrations": "estimated", "over_its_transition_state_from_the_bound_molecule": {"log10_prefactor_per_second_at_400_C": 13.2, "log10_rate_constant_per_second": {"r²SCAN+rVV10": [-3.9, -0.1, 2.3], "rev-vdW-DF2": [-3.8, 0.0, 2.4], "optB88-vdW": [-4.7, -0.7, 1.9], "HSE06-D3(BJ)": [-4.8, -0.8, 1.8], "ωB97M-V": [-4.4, -0.5, 2.0], "spread": [1.0, 0.8, 0.6]}}, "log10_rate_per_site_per_second_if_it_were_the_only_reaction": {"r²SCAN+rVV10": [-11.3, -9.0, -7.4], "rev-vdW-DF2": [-12.7, -10.0, -8.3], "optB88-vdW": [-11.2, -8.9, -7.3], "HSE06-D3(BJ)": [-11.7, -9.2, -7.6], "ωB97M-V": [-11.2, -8.8, -7.3], "spread": [1.5, 1.2, 1.0]}}]}}, "on_the_layer_with_one_molecule_missing": {"the_layer_alone": {"room_above_the_roomiest_site_Å": 4.3, "gap_eV": {"r²SCAN+rVV10": 5.1, "HSE06-D3(BJ)": 6.26}, "band_edges_from_the_vacuum_eV": {"r²SCAN+rVV10": {"highest_filled": -6.59, "lowest_empty": -1.48}, "HSE06-D3(BJ)": {"highest_filled": -7.46, "lowest_empty": -1.2}}, "dipole_e_Å": -0.13}, "binding": {"value": {"quantity": "adsorption energy of the whole precursor, which is negative where it binds", "eV": {"r²SCAN+rVV10": -0.66, "HSE06-D3(BJ)": -0.81, "optB88-vdW": -0.74, "rev-vdW-DF2": -0.46, "ωB97M-V": -0.71}, "agreement": "The slab's 5 methods with dispersion agree on the sign, and span 0.35 eV, or 53% of r²SCAN+rVV10's value."}, "held_by": "bonding of its Mo to an inhibitor's O", "shortest_distances_Å": {"its Mo to an inhibitor's O": 2.33}, "height_of_its_Mo_above_the_undisturbed_layer's_highest_heavy_atom_Å": -3.7, "bader_charge_of_the_bound_molecule_e": -0.05}, "reactions": [{"sort": "exchange of its Cl with the face's O–H", "equation": "O–H* + MoO₂Cl₂ → O–MoO₂Cl* + HCl"}, {"sort": "an attack at the O that anchors the inhibitor, with a ligand going to the face's Si", "equation": "[C₅H₉O₂]* + MoO₂Cl₂ → Cl* + [C₅H₉O₂]MoO₂Cl"}], "rates": {"celsius": [250, 400, 550], "gas_pressure_Pa": 10, "log10_collisions_with_a_site_per_second": [4.2, 4.2, 4.1], "the_whole_molecule": {"vibrations": "estimated", "entropy_of_adsorption_J_per_mol_K_at_400_C_and_1_bar": -197, "desorption": {"log10_rate_constant_per_second": {"r²SCAN+rVV10": [11.8, "at once", "at once"], "rev-vdW-DF2": ["at once", "at once", "at once"], "optB88-vdW": [11.1, 12.7, "at once"], "HSE06-D3(BJ)": [10.4, 12.2, "at once"], "ωB97M-V": [11.4, 12.9, "at once"]}}, "log10_share_of_sites_taken_if_it_did_not_react": {"r²SCAN+rVV10": [-7.6, -9.1, -10.1], "rev-vdW-DF2": [-9.6, -10.7, -11.3], "optB88-vdW": [-6.9, -8.6, -9.6], "HSE06-D3(BJ)": [-6.2, -8.0, -9.1], "ωB97M-V": [-7.1, -8.7, -9.7], "spread": [3.4, 2.7, 2.2]}}, "reactions": [{"equation": "O–H* + MoO₂Cl₂ → O–MoO₂Cl* + HCl"}, {"equation": "[C₅H₉O₂]* + MoO₂Cl₂ → Cl* + [C₅H₉O₂]MoO₂Cl, where the inhibitor's group is in square brackets", "vibrations": "estimated", "over_its_transition_state_from_the_bound_molecule": {"log10_prefactor_per_second_at_400_C": 13.2, "log10_rate_constant_per_second": {"r²SCAN+rVV10": [-3.1, 0.5, 2.8], "rev-vdW-DF2": [-1.6, 1.7, 3.8], "optB88-vdW": [-2.9, 0.7, 3.0], "HSE06-D3(BJ)": [-4.9, -0.9, 1.7], "ωB97M-V": [-3.6, 0.1, 2.5], "spread": [3.3, 2.6, 2.1]}}, "log10_rate_per_site_per_second_if_it_were_the_only_reaction": {"r²SCAN+rVV10": [-10.8, -8.6, -7.2], "rev-vdW-DF2": [-11.2, -9.0, -7.5], "optB88-vdW": [-9.9, -7.9, -6.7], "HSE06-D3(BJ)": [-11.1, -8.9, -7.4], "ωB97M-V": [-10.8, -8.6, -7.2], "spread": [1.3, 1.1, 0.8]}}]}}, "run_times": ["annealing of the layer with the learned potential PET-MAD and D3(BJ), 2 runs (143 to 157 atoms): 914 to 1,053 s each on 16 vCPUs (Intel Xeon).", "search for the precursor's poses on the layer with the learned potential PET-MAD and D3(BJ), 2 runs (148 to 162 atoms): 667 to 836 s each on 16 vCPUs (AMD EPYC).", "search for the precursor's reaction in the layer with the learned potential PET-MAD and D3(BJ), 4 runs (148 to 162 atoms): 2,251 to 3,078 s each on 16 vCPUs (AMD EPYC).", "r²SCAN+rVV10 relaxation of a molecule in the DFT code, with the learned potential PET-MAD choosing the steps, 4 runs (2 to 20 atoms): 15 to 292 s each on 8 vCPUs (AMD EPYC, Intel Xeon).", "r²SCAN+rVV10 single point of a molecule in the DFT code, with a search for lower electronic states, 4 runs (2 to 20 atoms): 16 to 223 s each on 8 vCPUs (AMD EPYC, Intel Xeon).", "r²SCAN+rVV10 relaxation, with the learned potential PET-MAD choosing the steps, 23 runs (128 to 162 atoms): 36 to 593 s each on 16 vCPUs (AMD EPYC, Intel Xeon).", "anneals by molecular dynamics, and relaxations with a learned potential, and not DFT, 6 runs (148 to 162 atoms): 54 to 170 s each on one shared H100.", "r²SCAN+rVV10 single point, with a search for lower electronic states, 17 runs (128 to 162 atoms): 52 to 421 s each on 16 vCPUs (AMD EPYC, Intel Xeon).", "r²SCAN+rVV10 search for a saddle in the DFT code, with the learned potential PET-MAD choosing the steps, 7 runs (148 to 162 atoms): 66 to 494 s each on 16 vCPUs (AMD EPYC, Intel Xeon).", "r²SCAN+rVV10 relaxation of a molecule in the DFT code, with the learned potential PET-MAD choosing the steps (20 atoms): 43 s on 16 vCPUs (Intel Xeon).", "r²SCAN+rVV10 single point of a molecule in the DFT code, with a search for lower electronic states (20 atoms): 112 s on 16 vCPUs (Intel Xeon).", "rev-vdW-DF2 single point, with a search for lower electronic states, 3 runs (142 to 157 atoms): 49 to 194 s each on 16 vCPUs (AMD EPYC, Intel Xeon).", "optB88-vdW single point, with a search for lower electronic states, 3 runs (142 to 157 atoms): 46 to 61 s each on 16 vCPUs (AMD EPYC).", "HSE06-D3(BJ) single point, with a search for lower electronic states (157 atoms): 21 s on one H100.", "ωB97M-V single point, with a search for lower electronic states (157 atoms): 33 s on one H100.", "rev-vdW-DF2 single point of a molecule in the DFT code, with a search for lower electronic states, 3 runs (2 to 20 atoms): 15 to 35 s each on 8 vCPUs (AMD EPYC).", "optB88-vdW single point of a molecule in the DFT code, with a search for lower electronic states, 3 runs (2 to 20 atoms): 11 to 31 s each on 8 vCPUs (AMD EPYC).", "HSE06-D3(BJ) single point of a molecule in the DFT code, with a search for lower electronic states, 2 runs (2 to 5 atoms): 14 to 23 s each on 8 vCPUs (AMD EPYC).", "ωB97M-V single point of a molecule in the DFT code, with a search for lower electronic states, 2 runs (2 to 5 atoms): 35 to 38 s each on 8 vCPUs (AMD EPYC).", "rev-vdW-DF2 single point of a molecule in the DFT code, with a search for lower electronic states (20 atoms): 44 s on 16 vCPUs (Intel Xeon).", "optB88-vdW single point of a molecule in the DFT code, with a search for lower electronic states (20 atoms): 22 s on 16 vCPUs (AMD EPYC).", "HSE06-D3(BJ) single point of a molecule in the DFT code, with a search for lower electronic states, 2 runs (20 atoms): 15 to 16 s each on one H100.", "ωB97M-V single point of a molecule in the DFT code, with a search for lower electronic states, 2 runs (20 atoms): 25 to 36 s each on one H100.", "rev-vdW-DF2 single points on 7 structures in the DFT code, with a search for lower electronic states, 2 runs (148 to 162 atoms): 268 to 306 s each on 16 vCPUs (AMD EPYC).", "optB88-vdW single points on 7 structures in the DFT code, with a search for lower electronic states, 2 runs (148 to 162 atoms): 514 to 804 s each on 16 vCPUs (Intel Xeon).", "HSE06-D3(BJ) single points on 7 structures in the DFT code, with a search for lower electronic states, 2 runs (148 to 162 atoms): 120 to 123 s each on one H100.", "ωB97M-V single points on 7 structures in the DFT code, with a search for lower electronic states, 2 runs (148 to 162 atoms): 296 to 304 s each on one H100.", "r²SCAN+rVV10 force constants by finite differences in the DFT code, 4 runs (143 to 162 atoms): 166 to 498 s each on 16 vCPUs (AMD EPYC).", "r²SCAN+rVV10 force constants by finite differences in the DFT code (5 atoms): 143 s on 8 vCPUs (AMD EPYC).", "search for a free molecule's chelates with the learned potential PET-MAD and D3(BJ), 2 runs (20 atoms): 50 to 51 s each on 8 vCPUs (AMD EPYC, Intel Xeon).", "HSE06-D3(BJ) single point, with a search for lower electronic states, 2 runs (142 to 143 atoms): 329 to 520 s each on 16 vCPUs (Intel Xeon).", "ωB97M-V single point, with a search for lower electronic states, 2 runs (142 to 143 atoms): 859 to 1,261 s each on 16 vCPUs (Intel Xeon)."]}